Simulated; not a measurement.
{"film": "amorphous In–Ga oxide (In:Ga = 2:1)", "defect": "an oxygen vacancy", "series": "Oxygen vacancies in amorphous In–Ga oxide (In:Ga = 2:1), from site to site", "method": "Plane-wave PAW DFT in our DFT code, at the one k-point (¼, ¼, ¼) and at the film's own fixed lattice. r²SCAN found the structures, with the middle of a smooth cutoff at 330 eV in the searches and then at 540 eV. HSE06, DD-PBE0 and HISS are single points at those structures, at 510 eV. DD-PBE0 has 1/ε∞ = 0.259 of exact exchange, by the film's calculated ε∞, and HISS is a double range-separated hybrid. An even number of electrons was relaxed without spin, and then tested for a lower magnetic state in r²SCAN, but in the hybrids only at saddles with a narrow gap. \"HSE06, relaxed\" is no single point, but has each structure converged again in HSE06. At each charge DFT relaxed starting structures about the site, and for a full shell that stayed there a learned potential proposed more. The lowest form at the site was taken, which needn't be the lowest in the cell. Where hops were searched, it then settled, step by step, into any lower minimum that it reaches with its electrons kept, either over less than 0.2 eV or, if that minimum is no hop away, by a way no higher than its lowest hop. Values are for the settled form unless they say otherwise. A vacancy lies at that O site of the perfect film which is left over when all O are matched to those by the least movement, so it can move while trapped electrons stay on some of the same metals. An ionised one often settles at another site, and its main level then includes that move. Annealing, which wasn't done, would let an ionised one find lower sites and the glass close up further about it, and so raise its levels. A formation energy has the Fermi level at the conduction edge, counts O from ½O₂ and H from ½H₂ at rest, and has Kumagai and Oba's correction for a charge's images. A level (q/q′) is the Fermi level at which those charges tie. Levels are counted from the same method's conduction edge in the perfect cell, with its atoms at rest, so a negative one is in the gap and a positive one in the band. That edge is at Γ, from a 2×2×2 mesh. Electrons that spread over more than a quarter of the atoms are the band's, and give no value. Atoms' shares and charges, lengths and harmonic wavenumbers are r²SCAN's. A free energy adds the ideal gas and three modes for each atom that comes or goes, and no other change in the film's vibrations or edges. To see whether the glass itself had relaxed, each full shell's form was undone, with any missing O put back in the best of up to 25 holes. A form one hop away wasn't, and may include such a gain. It's the end of one of the lowest few hops, and others may end lower. In, Ga and Zn count as bonded to O within 2.65, 2.35 and 2.5 Å, and to H within 2.45, 2.2 and 2.25. A bond to O is broken or made if it passes that by 0.15 Å on both sides. Coordinates are in Å from the O, the vacant site, the H or the middle of two H.", "film's_making": "The film is modelled by 8 cubic, periodic and stoichiometric cells of 180 atoms, with no surface and no hydrogen of their own. A learned potential cooled each from a melt, at 10 K/ps from 1,900 to 700 K, at no pressure. r²SCAN relaxed the cells to zero pressure, though a cube keeps a shear stress of about 1 GPa, and aged them: it put a vacancy (neutral, and +2) or a proton at each O, or a hydride beside each metal atom, relaxed, undid that and relaxed again, and kept any form that was over 0.04 eV lower with no O–O or metal–metal bond. A wider search can still find lower ones. A sputtered or ALD film isn't made so, and its structure may differ.", "known_errors": "At 34 sites r²SCAN's search was repeated with twice the effort and another seed. Of their 60 forms, 49 kept their energy within 0.05 eV. Seven came out lower, by up to 0.4 eV (about 30% of r²SCAN's gap), and four higher, by up to 0.75. Forms in five compositions were relaxed again in cells eight times as large, in r²SCAN at the lower cutoff and with no new search. Some bare vacancies then gave their electrons to the band, and fell by 0.4 to 1.5 eV (30% of r²SCAN's gap or more), so the small cell can hold forms that a film wouldn't. They were all three neutral ones whose filled level lay within 0.3 eV of the conduction edge, three of 13 from there to 0.7, and seven of nine at +1 within 0.6, but none of 13 deeper forms. With electrons kept at the defect, 39 levels moved by 0.05 eV (root mean square; 4% of that gap), and 81 formation energies by 0.06, but 20 others, in which more than five atoms move over 0.5 Å, by 0.18 (15%). At the same structures, 16 r²SCAN levels differed in VASP by 0.04 eV, and 40 formation energies by 0.07 (root mean squares; 3 and 5% of the gap). From each method's conduction edge, 29 levels lay on average 0.57 eV higher in r²SCAN than in the RPA with G₀W₀'s edge, and 0.40 higher in HSE06 (19 and 14% of G₀W₀'s gap). DD-PBE0's and HISS's differed from the RPA's by 2 and 5% of it (root mean squares), though their gaps are 17% wider. Where the ionised vacancy barely stays at its site, how far it settles depends on the search. ", "lab_check": "We found no measured thermodynamic level or formation energy of this defect in an amorphous film, so those and their trends with composition are unchecked. In crystalline ZnO, each method makes the vacancy deep, with no stable +1 charge, as is observed. Its filled level's depth there was 32% (1.0 eV) less than its absorption peak's energy in HSE06, which misses our bar of 0.8 eV, and 9 to 11% less in DD-PBE0 and HISS. With no bar set, 53 neutral vacancies' filled levels in amorphous InGaZnO₄ were compared with the mean optical depths of states in two sorts of transistor, which were put down to vacancies only by comparison with DFT. On average HSE06's were 17 and 31% too shallow, DD-PBE0's 36 and 13% too deep, and HISS's within 15%. HSE06's gap of amorphous InGaZnO₄ is 21% under measured ones, and DD-PBE0's and HISS's are 8 to 9% over.", "cell": {"atoms": "In48 Ga24 O108", "side_Å": 13.28, "film's_density_g/cm³": 6.44}, "site": "cell 6, site 137 (In2Ga), an O that was chosen at random, apart from its cell's others", "that_O_in_the_perfect_film": {"its_metals_(and_how_many_O_each_has)": "Ga at 1.84 Å (4 O), In at 2.11 Å (5 O), In at 2.20 Å (6 O)", "Bader_charge_e": -1.32, "electron's_potential_energy_over_the_mean_at_O_eV": 0.14, "atoms_within_3.5_Å_xyz": "O 0.00 0.00 0.00; Ga 0.53 -1.36 1.12; In -0.08 2.00 0.67; In 1.24 0.56 -1.72; O 2.61 1.18 -0.32; O 0.10 2.55 -1.38; O -0.70 -1.56 2.48; O 0.51 -2.96 0.24; O -0.13 -0.10 -3.04; O 2.27 -1.14 1.74; O 2.33 -1.41 -1.55; O -0.18 1.65 2.71; O -2.15 2.33 0.27; In -1.88 -0.96 -2.50"}, "cell's_gap_eV": {"r²SCAN": 1.55, "HSE06": 2.56, "DD-PBE0": 3.34, "HISS": 3.52, "HSE06, relaxed": 2.62}, "calculated_static_permittivity_in_the_correction": 14.8, "charges": [{"charge": "+2", "starting_structures": "29, of which 6 went to another place or bonding", "film's_change": {"furthest_move": "O by 1.63 Å", "move_over_0.5_Å": "15 O, 5 Ga and 9 In", "bonds_broken": "10 In–O and 5 Ga–O", "bonds_made": "9 In–O and 3 Ga–O"}, "atoms_within_3.5_Å_xyz": "Ga 0.78 -0.65 1.65; O 0.56 -1.98 0.32; O 0.11 1.04 2.14; O 2.28 0.87 -0.05; In 1.36 1.13 -1.81; O 0.17 -0.51 -2.47; In -0.46 2.65 0.88; O 0.10 2.77 -1.11; O -0.51 -1.49 2.73; O -2.37 2.16 0.14; In 0.78 -2.57 -1.77; O 2.55 -0.90 2.04", "formation_energy_eV": {"r²SCAN": 2.26, "HSE06": 2.4, "DD-PBE0": 3.08, "HISS": 3.36, "HSE06, relaxed": 2.43}, "of_which_the_images'_correction_in_r²SCAN_eV": 0.22}, {"charge": "+1", "starting_structures": "3, of which 2 gave electrons to the conduction band", "trapped_electrons": {"of_the_highest_filled_level": "Ga with 3 O has 26% (and gains 0.42 e), In with 5 O has 14% (and gains 0.23 e)", "closest_of_those_metals": "Ga–In at 3.36 Å, against 3.45 in the perfect film"}, "film's_change": {"furthest_move": "In by 0.50 Å", "bonds_made": "2 In–O"}, "trapped_electrons'_Kohn–Sham_level_eV": {"r²SCAN": -0.59, "HSE06": -1.06, "DD-PBE0": -1.78, "HISS": -1.62, "HSE06, relaxed": -1.07}, "formation_energy_eV": {"r²SCAN": 4.27, "HSE06": 4.35, "DD-PBE0": 4.73, "HISS": 5.21, "HSE06, relaxed": 4.39}, "of_which_the_images'_correction_in_r²SCAN_eV": 0.11}, {"charge": "0", "starting_structures": "28, of which 6 gave electrons to the conduction band", "trapped_electrons": {"of_the_highest_filled_level": "Ga with 3 O has 21% (and gains 0.59 e), In with 5 O has 19% (and gains 0.57 e)", "closest_of_those_metals": "Ga–In at 2.79 Å, against 3.45 in the perfect film"}, "film's_change": {"furthest_move": "In by 0.49 Å", "bonds_made": "1 In–O"}, "atoms_within_3.5_Å_xyz": "In 0.00 1.53 0.60; Ga 0.46 -1.18 1.12; In 1.46 0.85 -2.04; O 2.47 1.17 -0.28; O 0.09 2.51 -1.36; O 0.46 -2.82 0.25; O -0.02 -0.22 -2.93; O -0.71 -1.52 2.52; O 2.24 -1.10 1.76; O -2.11 2.24 0.27; O 2.33 -1.37 -1.58; O -0.19 1.65 2.70; In -1.89 -0.97 -2.54", "trapped_electrons'_Kohn–Sham_level_eV": {"r²SCAN": -0.83, "HSE06": -1.4, "DD-PBE0": -2.13, "HISS": -1.96, "HSE06, relaxed": -1.54}, "formation_energy_eV": {"r²SCAN": 3.98, "HSE06": 3.84, "DD-PBE0": 3.87, "HISS": 4.34, "HSE06, relaxed": 3.84}, "a_lower_form_one_hop_away": {"hop": "the vacancy moves", "barrier_in_r²SCAN_eV": 1.38, "formation_energy_eV": {"r²SCAN": 3.24, "HSE06": 3.11, "DD-PBE0": 3.15, "HISS": 3.67, "HSE06, relaxed": 3.11}}}], "level_(+2/0)_from_the_conduction_edge_eV": {"r²SCAN": 0.86, "HSE06": 0.72, "DD-PBE0": 0.39, "HISS": 0.49, "HSE06, relaxed": 0.71}, "that_level_with_the_lower_forms_one_hop_away_eV": {"r²SCAN": 0.49, "HSE06": 0.36, "DD-PBE0": 0.03, "HISS": 0.15, "HSE06, relaxed": 0.34}, "stable_charge_at_the_conduction_edge,_before_any_hop": {"r²SCAN": "+2", "HSE06": "+2", "DD-PBE0": "+2", "HISS": "+2", "HSE06, relaxed": "+2"}, "those_methods_agree_on_it": true, "levels_with_every_charge_at_the_chosen_site_eV": {"(+2/+1)": {"r²SCAN": 2.01, "HSE06": 1.96, "DD-PBE0": 1.64, "HISS": 1.85, "HSE06, relaxed": 1.96}, "(+1/0)": {"r²SCAN": -0.28, "HSE06": -0.51, "DD-PBE0": -0.85, "HISS": -0.88, "HSE06, relaxed": -0.55}}, "correlation_energy_U_there,_the_second_electron's_level_less_the_first's_eV": {"r²SCAN": -2.29, "HSE06": -2.47, "DD-PBE0": -2.5, "HISS": -2.73, "HSE06, relaxed": -2.51}, "notes": ["At charge +2, the film doesn't go back once the defect is undone, but in r²SCAN stays 0.53 eV over where it began.", "At charge +1, in r²SCAN, the highest filled level lies over the conduction edge or within 0.6 eV of it, so in a larger cell the band may take its electrons."], "note_on_the_runs": "A run of rough relaxations has up to four, with the time of all and the steps of the longest.", "run_times": ["rough r²SCAN relaxations of a search, in our DFT code, 34 runs (179 to 180 atoms): 58 to 875 s each on 8 vCPUs (AMD EPYC).", "relaxations with a learned potential, and not DFT, 2 runs (179 atoms): 7 to 8 s each on one shared H100.", "r²SCAN relaxation and single point, in our DFT code, 5 runs (179 to 180 atoms): 158 to 361 s each on 8 vCPUs (AMD EPYC).", "single points in HSE06, DD-PBE0, HISS, with the search for lower states, in our DFT code, 4 runs (179 to 180 atoms): 38 to 149 s each on one H200.", "HSE06 relaxation and single point, in our DFT code, 4 runs (179 to 180 atoms): 20 to 73 s each on one H200.", "rough r²SCAN relaxations of a search, in our DFT code (179 atoms): 498 s on 4 vCPUs (AMD EPYC).", "the molecule O₂ in each method, in our DFT code (2 atoms): 82 s on one H200.", "r²SCAN force constants by finite differences, in our DFT code (180 atoms): 278 s on 8 vCPUs (AMD EPYC).", "single points in r²SCAN, HSE06, DD-PBE0, HISS, with the search for lower states, in our DFT code (180 atoms): 132 s on one H200.", "single points in HSE06, with the search for lower states, in our DFT code (180 atoms): 38 s on one H200."]}